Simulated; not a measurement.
{"formula": "La2Si2O7", "space_group": "P1", "property": "second-order optical susceptibility", "method": {"name": "r²SCAN perturbation theory to third order, for the electrons at low frequency with the ions held", "program": "The DFT code, with our own scripts for the figures over directions", "known_error": "In our tests on 17 crystals with gaps over 1.5 eV in r²SCAN, a main entry was typically 15% from the one measured with infrared light and at worst 3 times it, in NaNO₂, and small entries were far rougher."}, "notes": ["The response has local fields but no excitons, and keeps r²SCAN's own gap, which is about 5.0 eV on its k-mesh, though a mesh can miss the band edges.", "d is half of χ⁽²⁾, in Voigt's notation with x along a and y in the plane of a and b. Symmetry, and Kleinman's at low frequency, gives the entries that aren't listed, and all change sign in the inverted crystal.", "A powder's d is Kurtz and Perry's root mean square over orientations, which ignores phase matching. The largest d is a size, without its sign.", "Miller's ratio is the powder's d over the cube of the mean linear susceptibility.", "The remaining notes are on the crystal's structure and ground state.", "The gap in r²SCAN is typically 20 to 30% too narrow, by our tests."], "caution": "The crystal's structure or ground state is in some doubt; see the notes after the results.", "structure": {"cell": {"a": 6.768, "b": 6.952, "c": 6.988, "alpha": 63.68, "beta": 88.03, "gamma": 88.82}, "sites": [["La", "1a", 0, 0, 0], ["La", "1a", 0.0624, 0.5271, 0.481], ["La", "1a", 0.3081, 0.003, 0.4921], ["La", "1a", 0.5745, 0.4412, 0.8538], ["Si", "1a", 0.1111, 0.4818, 0.9661], ["Si", "1a", 0.4614, 0.8725, 0.0539], ["Si", "1a", 0.5766, 0.4371, 0.3561], ["Si", "1a", 0.8082, 0.0183, 0.497], ["O", "1a", 0.0267, 0.6077, 0.0987], ["O", "1a", 0.2397, 0.6227, 0.7421], ["O", "1a", 0.2565, 0.2794, 0.0967], ["O", "1a", 0.3138, 0.9631, 0.857], ["O", "1a", 0.3205, 0.8202, 0.2652], ["O", "1a", 0.3667, 0.3552, 0.4779], ["O", "1a", 0.5556, 0.6257, 0.107], ["O", "1a", 0.6385, 0.0407, 0.01], ["O", "1a", 0.6437, 0.8488, 0.6441], ["O", "1a", 0.6755, 0.2317, 0.3233], ["O", "1a", 0.7085, 0.5079, 0.4982], ["O", "1a", 0.9316, 0.3906, 0.874], ["O", "1a", 0.9541, 0.9165, 0.3747], ["O", "1a", 0.9636, 0.1155, 0.6073]], "relaxed_in": "r²SCAN", "starting_structure": "a guess, made by putting other elements into another crystal's structure, and relaxing or resizing it with learned potentials"}, "values": {"powder_d_pm_per_V": 0.67, "largest_d_with_pump_and_harmonic_polarised_alike_pm_per_V": 1.21, "light_polarised_for_that_d": "at θ = 76° from z and φ = 68° from x", "d_pm_per_V": {"d22": 0.74, "d12": 0.66, "d11": -0.53, "d31": 0.46, "d33": -0.36, "d23": 0.29, "d16": -0.18, "d32": 0.16, "d13": -0.02, "d14": 0.0}, "refractive_indices_for_light_polarised": {"at θ = 76° from z and φ = −107° from x": 1.838, "at θ = 21° from z and φ = 23° from x": 1.841, "at θ = 74° from z and φ = 158° from x": 1.871}, "miller_ratio_pm_per_V": 0.047}, "ground_state": {"method": "r²SCAN", "program": "dft", "energy_above_hull_meV_per_atom": 18, "magnetic_order": "none"}, "notes_on_the_results": {"notes": ["The remaining notes are on the crystal's structure and ground state.", "The crystal lies 18 meV per atom above another structure of this formula, in space group P4_1."]}, "run_times": {"this_property": ["r²SCAN DFPT Raman tensors and χ⁽²⁾ with their ground state (22 atoms, 3×3×3 k-mesh, further k-points of its own for the field's response): 96 s on 16 vCPUs (AMD EPYC)."]}}